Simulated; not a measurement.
{"formula": "As2Se3", "space_group": "P2_1/c", "property": "point defect", "of": {"defect": "N on Se's site", "site": ["Se", "4e", 0.1291, 0.6195, 0.5972]}, "method": {"name": "HSE06 supercell at one k-point, with the atoms relaxed from where r²SCAN+rVV10 left them after a search in PBEsol, and corrected for its size, with r²SCAN+rVV10's changes of energy in a larger supercell of 120 atoms", "program": "VASP 6.6.1, with our DFT code for the band gap and the permittivities, and pydefect 0.10.1 for the correction", "known_error": "Only two deep acceptors' levels were checked, which were 0.06 and 0.13 eV deeper than measured; those tests had no larger supercell and no relaxation in the hybrid."}, "notes": ["Only the nearest neighbours are listed, so longer bonds may be left out. An element's sites are numbered in the order in which the structure lists them.", "The remaining notes are on the crystal's structure and ground state.", "The gap in r²SCAN+rVV10 is typically 20 to 30% too narrow, by our tests."], "caution": "Some of these results are doubtful; see the notes after them.", "values": {"host_band_gap_eV": 2.07, "stable_charges": [1, -1], "transition_levels": [{"charges": "+1/-1", "above_valence_band_eV": 0.62, "below_conduction_band_eV": 1.45}]}, "structure": {"cell": {"a": 4.327, "b": 10.001, "c": 12.799, "beta": 109.23}, "sites": [["As", "4e", 0.1074, 0.1756, 0.4892], ["As", "4e", 0.374, 0.1972, 0.7646], ["Se", "4e", 0.1291, 0.6195, 0.5972], ["Se", "4e", 0.3164, 0.0914, 0.3468], ["Se", "4e", 0.4409, 0.7022, 0.3782]], "relaxed_in": "r²SCAN+rVV10", "starting_structure": "a measured one from the Crystallography Open Database"}, "ground_state": {"method": "r²SCAN+rVV10", "program": "our DFT code", "energy_above_hull_meV_per_atom": 0, "magnetic_order": "none"}, "notes_on_the_results": {"notes": ["Charges from +1 to −1 were calculated, in a supercell of 60 atoms whose images lie 10.0 Å apart. There, at one mean-value k-point, away from Γ, VASP relaxed 48 defect structures with PBEsol, and then, with r²SCAN+rVV10, the best at each charge that the defect held. A relaxation stops, often at its first step in the second functional, once it is predicted to gain under 4 meV more in the first or 8 meV in the second, and that gain is counted. One that runs out of steps may have up to 50 meV left. The size correction (after Kumagai and Oba) uses a static permittivity of 7.4 to 14.9 by axis. Each of three sites of Se had its own search through the charges. The numbers here are for the site Se1, on which the defect costs least in r²SCAN+rVV10, to within 0.05 eV, at a charge of +1.", "VASP then relaxed the perfect cell and four of the defect's structures in HSE06, on the same lattice but without dispersion forces. The perfect cell's atoms moved by up to 0.04 Å, which gained 0.14 eV, and the defect's structures were given the same moves beforehand. The valence-band top is the perfect cell's highest level, moved by r²SCAN's step from its k-point to the true top. The gap of 2.07 eV is HSE06's by our DFT code on r²SCAN's structure, plus the 0.07 eV by which relaxing widened it at the cell's k-point.", "With r²SCAN+rVV10, VASP also relaxed the states that are stable or nearly so in a larger supercell, of 120 atoms whose images lie 15.7 Å apart, and corrected them likewise. That changed their energies by +0.09 eV at +1, +0.05 eV at 0 and +0.03 eV at −1. HSE06 wasn't run in that cell, and its energies at those charges are given the same changes.", "As the Fermi level rises through the gap, the defect's charge goes from +1 to −1. (+1/−1) lies 0.62 eV above the valence-band top and 1.45 eV below the conduction-band bottom. It takes more than one electron at once (negative U), and there the charge 0 lies 0.21 eV higher.", "Counting from the valence-band top, the study from r²SCAN+rVV10's energies, in HSE06's gap of 2.00 eV on r²SCAN's structure, has (+1/−1) at 0.43 eV.", "At a charge of −1, it has 2 As at 1.75 to 1.79 Å, where Se had 2 As at 2.38 to 2.41 Å, and lies 0.5 Å off the site. At a charge of +1, it has 3 As at 1.89 Å, where Se had 2 As at 2.38 to 2.41 Å, and lies 1.1 Å off the site, and one Se atom has moved 0.8 Å away from the defect's site.", "The defect's own relaxation in HSE06 gained 0.07 eV at +1, 0.04 eV at 0 and 0.02 eV at −1.", "The following capture's numbers are only for information, and aren't settled, since one of its two states isn't counted as stable. At a charge of 0 the defect can capture an electron from the conduction-band bottom, which frees 1.66 eV. The atoms then move, by 4.3 amu^½ Å in mass-weighted distance, and give 0.43 eV to phonons, so the emission peaks at 1.23 eV. Of that relaxation, 0.05 eV is the correction for the cell's size, mostly for the ions' polarisation beyond it. The motion and its forces are only those within the cell. By the forces that set off that motion, the phonons' mean energy is 31 meV, and so the Huang–Rhys factor is 14. That makes the band 0.27 eV wide at half its height in the cold, and 0.37 eV at 300 K. The two states' parabolas cross 0.88 eV up, which is the classical barrier to capture without light. Any error in HSE06's gap passes into these energies. This capture is at the level (0/−1), 0.41 eV above the valence-band top and 1.66 eV below the conduction-band bottom. That isn't among the levels above, since the state at a charge of 0 misses being stable by 0.21 eV where it comes nearest. In that state, with one unpaired electron and 52% of the atoms' spin on one N, it has 2 As at 1.79 to 1.85 Å, where Se had 2 As at 2.38 to 2.41 Å, and lies 0.8 Å off the site.", "At a charge of +1 at least one starting structure didn't settle, or rearranged the whole cell, and is left out.", "The levels on the other sites are only for information, and are from r²SCAN+rVV10's energies in the first supercell, counted from HSE06's valence-band top. On Se2 it costs 0.24 eV more in mid-gap, and has (+1/−1) at 0.40 eV. On Se3 it costs 0.72 eV more in mid-gap, and has (+1/0) unsettled at 0.19 eV; (0/−1) at 0.65 eV."]}, "run_times": {"this_property": ["Our DFT code, r²SCAN single point (20 atoms, 20 k-points): 11 s on 4 vCPUs (AMD EPYC).", "Our DFT code, r²SCAN single point (20 atoms, 84 k-points): 28 s on 16 vCPUs (Intel Xeon).", "Our DFT code, r²SCAN single point with band energies, 4 runs (20 atoms): from 7 s (48 k-points, bands at 4 k-points) to 19 s (20 k-points, bands at 61 k-points) on 16 vCPUs, summing to 57 s.", "Our DFT code, HSE06 single point with band energies (20 atoms, 24 k-points, bands at 6 k-points): 3.5 min on 32 vCPUs (AMD EPYC).", "Our DFT code, r²SCAN DFPT Γ-point phonons, permittivity and Born charges with their ground state (20 atoms, 45 k-points, 140-point k-mesh for the density and further k-points of its own for the field's response): 4.2 min on 16 vCPUs (AMD EPYC).", "pydefect, finite-size charge corrections, 71 runs: 2 to 6 s each on 4 vCPUs, summing to 3.0 min.", "Its runs, timed or not, include those on the perfect crystal, and the semilocal search for the defect's structures."]}}